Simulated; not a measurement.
{"formula": "Ca2HgSb", "space_group": "Amm2", "property": "Mössbauer parameters", "of": {"nucleus": "121Sb"}, "method": {"name": "r²SCAN+rVV10", "program": "dft", "known_error": "In our tests its isomer shifts missed 16 measured ones by 0.5 mm/s on average, and its quadrupole couplings missed 83 measured ones of various elements, three of them Sb's, by 10% in the median."}, "notes": ["The parameters are for atoms at rest. Velocities are for the γ ray of 37.13 keV. The coupling is eQVzz, for the ground level's tabulated quadrupole moment Q of −543 mb (Stone, IAEA, INDC(NDS)-0833, 2021).", "The isomer shift is against InSb, from the density at the nucleus by a straight line that is fitted to the measured shifts of 16 sites. In our tests that line put InSb itself at +0.47 mm/s, and not at zero. How well it ranks similar crystals hasn't been tested.", "Spin–orbit coupling is left out, which can move the gradients at and beside Hg and Sb. In our tests it moved some heavy elements' by next to nothing, and Bi's in Bi₂Se₃ by over half."], "values": {"sites": {"Sb": {"isomer_shift_mm_per_s": 1.11, "quadrupole_coupling_mm_per_s": 5.7, "Vzz_1e21_V_per_m2": -13.0, "asymmetry": 0.04, "Vzz_axis": "along b"}}}, "structure": {"cell": {"a": 4.534, "b": 4.434, "c": 11.455}, "sites": [["Ca", "2a", 0, 0, 0], ["Ca", "2b", 0.5, 0, 0.2702], ["Hg", "2a", 0, 0, 0.7302], ["Sb", "2b", 0.5, 0, 0.5508]], "relaxed_in": "r²SCAN+rVV10", "starting_structure": "a calculated one from the Alexandria database"}, "ground_state": {"method": "r²SCAN+rVV10", "program": "dft", "energy_above_hull_meV_per_atom": 36, "magnetic_order": "none"}, "notes_on_the_results": {"notes": ["By Löwdin's projections, Sb's valence shell holds 1.62 s and 4.32 p electrons, of which the p orbital along the axis of Vzz holds 1.47 electrons, and the two across it 1.42 each on average. These counts move charge from anions to cations, so they compare only between sites with like neighbours, and to about 0.03 electron. In our tests an imbalance of under 0.2 electron followed the gradient poorly. In a few test crystals an s electron was worth about −19 mm/s of shift, and a p electron +1."]}, "run_times": {"this_property": ["r²SCAN+rVV10 single point with electric field gradients, 2 runs (4 atoms): 24 s (3,600 k-points) and 80 s (9,000 k-points) on 16 vCPUs (Intel Xeon).", "r²SCAN+rVV10 single point (4 atoms, 1,944 k-points): 22 s on 16 vCPUs (Intel Xeon).", "Together these used 34 vCPU-minutes."]}}